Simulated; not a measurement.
{"formula": "BaCoTeO6", "space_group": "C2", "property": "magnetic ground state among collinear orders", "method": {"name": "r²SCAN+U (U = 2.3 eV on Co)", "program": "dft", "known_error": "On oxides and halides with a U in our tests, it told rightly whether a magnet has a net moment or is an antiferromagnet in 158 of 184, missed measured ordered moments by 0.3 μB on average, and gave an order to 10 of 11 that really have none. Its competing phases and elements may have used one too. Put on one zero, their energies agreed within 0.13 meV per atom in nine of ten, but about one magnetic run in fifty ended in another state."}, "notes": ["The moments are spins alone, and a site's is that within a sphere whose radius is about 0.4 of its atom's shortest bond.", "A label such as O3 counts that element's sites, in the structure's order.", "The values with spin–orbit coupling rest on a further run, with no atom moved and the spins started along c. All the others leave it out.", "The crystal's structure is within 0.1 Å of space group P312.", "In our tests on oxides, the gap in r²SCAN with a U missed measured ones by 0.5 eV on average, and was about as often too wide as too narrow.", "With a U, an order of the d orbitals can distort a crystal far more than it really does."], "caution": "Some of these results are doubtful; see the notes after them.", "structure": {"cell": {"a": 5.086, "b": 8.734, "c": 5.837, "beta": 90.56}, "sites": [["Ba", "2a", 0, 0, 0], ["Co", "2b", 0, 0.6698, 0.5], ["Te", "2b", 0, 0.3325, 0.5], ["O", "4c", 0.1124, 0.5029, 0.6855], ["O", "4c", 0.1875, 0.8032, 0.685], ["O", "4c", 0.1967, 0.1903, 0.6862]], "relaxed_in": "r²SCAN+U (U = 2.3 eV on Co)", "starting_structure": "a calculated one from the Alexandria database"}, "values": {"magnetic_order": "antiferromagnetic", "kind_of_order_is_decided_in_this_method": true, "net_moment_μB_per_formula_unit": 0.0, "site_moments_μB": {"Co": [0.96, -0.96], "O3": [0.03, -0.03]}, "with_spin_orbit": {"sizes_of_spin_moments_μB": {"Co": 0.96}}, "without_it_on_the_same_k_points": {"sizes_of_spin_moments_μB": {"Co": 0.96}}, "list_of_orders": [{"order": "the ground state's order (spins opposed in all of the Co–Co pairs at 5.05 Å, none at 5.09 Å and all at 5.84 Å)", "energy_meV_per_magnetic_atom": -1.0}, {"order": "spins opposed in all of the Co–Co pairs at 5.05 Å, none at 5.09 Å and none at 5.84 Å", "energy_meV_per_magnetic_atom": -0.8}, {"order": "spins opposed in half of the Co–Co pairs at 5.05 Å, all at 5.09 Å and none at 5.84 Å", "energy_meV_per_magnetic_atom": -0.2}, {"order": "spins opposed in none of the Co–Co pairs at 5.05 Å, none at 5.09 Å and all at 5.84 Å", "energy_meV_per_magnetic_atom": -0.2}, {"order": "parallel spins", "energy_meV_per_magnetic_atom": 0}]}, "ground_state": {"method": "r²SCAN+U", "program": "dft", "energy_above_hull_meV_per_atom": 3}, "notes_on_the_results": {"notes": ["By their coarse meshes of k-points, the list's energies can be several meV off.", "The crystal's relaxation began in space group P312 with 9 atoms in the primitive cell, and didn't keep that symmetry.", "Spins are opposed in all of the Co–Co pairs at 5.05 Å and in none at 5.09 Å.", "This is the lowest state found from 11 collinear starts. The list's distances and energies, per Co, are from rougher runs with fewer k-points, on the structure relaxed from parallel spins. With the full k-points, and relaxed only where that promised a gain, this state lies 1.0 meV per Co below parallel spins. Relaxing this order promised next to no gain, so its structure is the one to which the parallel start relaxed. The list leaves out further states, from −0.1 up.", "The electrons with a U may settle in several states, and this is the lowest that a search found in this cell. The orbitals with a U have less symmetry than the starting structure, and the atoms were free to follow. A run that starts from free atoms' orbitals, with high parallel spins, ends instead in another insulating state with moments of 3.2 μB. That lies 140 meV per atom above the lowest state that a search of the orbitals finds, with both on a starting guess that a learned potential had relaxed and DFT hadn't."]}}